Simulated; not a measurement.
{"material": "amorphous SiO₂/largely crystalline HfO₂ with an oxide layer of 50% Mo and 50% Ti", "family": "dipole layers between amorphous silica and largely crystalline hafnia", "design": {"dopant": "Mo", "codopant": "Ti", "share": 50}, "added_cations_1e14_per_cm2": {"Mo": 3.63, "Ti": 3.63}, "method": "Learned potentials made this structure. NEP89 quenched the two films, and PET-MAD relaxed them, and then, with every mass set to 25 u, melted the middle of the stack at 5000 K, held it at 3200 K for 4.5 ps, cooled it to 1400 K in 9 ps and then to 100 K, and relaxed it. r²SCAN at 500 eV (PAW, Γ point, dipole correction) then relaxed it for up to 12 steps, towards 0.12 eV/Å. Atoms tagged 0 stayed where the potentials put them, and those tagged 2 moved as one body. The undoped stacks' and crystalline oxides' values were calculated beforehand in the DFT code, with the same PAW files. A threshold shift is the vacuum step of a blank, which is the same stack with a layer of HfO₂, less this stack's.", "check_against_measurements": "This method missed its check: for six elements, differences between mean shifts were 0.32 V off, where 0.25 was allowed and predicting no change gives 0.44. That supports a large change's direction, and not its size. The other quantities are unchecked. No measured shift was compared for Mo. Measured with Ti alone, in other stacks: about +0.25 V for 1 nm of its oxide (Maeng et al., Applied Physics Letters 96, 082905, 2010).", "limits": "There is no silicon channel, gate metal or fixed charge, and the layer was put at the interface by hand. The potentials have no explicit long-range electrostatics. PET-MAD's energies favour large dipoles more than r²SCAN's do, so it probably exaggerates differences between layers. The slab's free faces can set its gap. The melt's height is fixed by an assumed volume for each oxide, which the added thickness mostly repeats.", "note": "This is one small glass. Its step scatters from glass to glass by 0.6 to 1.2 V, depending on the layer, so only the mean of many is a prediction. A state's shares are as the DFT code divides it among the atoms, and another division would give other shares.", "zero_of_the_shifts": "The blank only adds HfO₂ to HfO₂, which should shift nothing, yet its vacuum step lies 0.26 ± 0.05 V from that of the stack with no layer, for an unknown cause. So the zero of these shifts is unsure by about that much, and those from the blank were mostly more negative than the measured ones.", "threshold_shift_of_all_cells_V": {"mean": -0.268, "standard_error": 0.067, "cells": 127, "mean_from_the_stack_with_no_layer": -0.002}, "r2SCAN": {"vacuum_step_hafnia_less_silica_eV": -2.391, "slab_gap_eV": 2.594, "highest_filled_state_shares": {"O": 0.89, "Si": 0.0, "Hf": 0.01, "Mo": 0.01, "Ti": 0.09}, "lowest_empty_state_shares": {"O": 0.34, "Si": 0.0, "Hf": 0.01, "Mo": 0.47, "Ti": 0.18}, "threshold_shift_V": 1.101, "largest_force_left_eV_per_angstrom": 0.066, "dopants": {"Mo": {"effective_coordination_number": 3.86, "oxygen_bond_angstrom": 1.783, "share_of_its_oxygens_on_Si": 0.12, "share_of_its_oxygens_on_Hf": 0.24}, "Ti": {"effective_coordination_number": 4.14, "oxygen_bond_angstrom": 1.867, "share_of_its_oxygens_on_Si": 0.0, "share_of_its_oxygens_on_Hf": 0.47}}, "Si_O_Si_bridges": 47, "oxygens_on_one_Si": 2, "O_O_bonds": 0}, "structure_from_the_learned_potentials": {"cell_angstrom": [10.5, 10.5, 30.0], "elements": "O Si O Si O O O Si Si Si Si O O O O O O O Si O O O O O O O O Si Si O O O Si Si Si Si O O O O O Si O Si Si O O Si O O O Si Si Si O O Si O O O O O O O O O O Si Si O O Si O O O Hf Hf O O O O Hf Hf O O Hf O O O Hf Hf O Hf O O O O O O Hf Hf Hf O Hf Hf O O O O O O O O O Hf Hf Hf O O O O Hf Hf O O O Hf O O Hf O Hf Hf O Hf O O O O Hf O O O O O Mo O O O O Mo O O O O O Mo Ti O O O Ti O O Mo O O O Ti O Ti O", "tags": "0001110010001000011100110010001011000011000011100001111111001111101111101221112211222212211111211122221112111111111222212222221111212121221222221111111111111111111111111111", "positions_angstrom": [[5.39, 8.342, 5.852], [2.246, 3.444, 5.936], [2.34, 6.485, 7.92], [3.549, 8.979, 10.923], [9.022, 5.297, 10.652], [6.326, 9.212, 12.787], [1.194, 2.421, 5.218], [0.856, 8.887, 6.434], [7.651, 4.631, 10.112], [4.861, 2.137, 6.55], [2.404, 6.354, 6.29], [0.125, 1.775, 7.543], [9.703, 9.514, 10.34], [1.341, 10.381, 5.996], [5.27, 7.155, 8.167], [6.27, 3.005, 6.562], [5.158, 4.375, 8.41], [3.015, 3.827, 9.737], [1.962, 1.187, 11.127], [5.56, 6.64, 12.936], [3.773, 2.955, 5.643], [7.704, 4.504, 8.446], [8.926, 3.985, 20.635], [3.761, 5.106, 11.803], [3.962, 6.274, 5.922], [1.108, 8.76, 8.031], [2.462, 8.076, 10.139], [6.443, 4.4, 7.415], [5.823, 9.786, 6.465], [7.312, 9.922, 5.876], [7.279, 10.415, 10.454], [1.628, 7.661, 5.696], [5.367, 5.318, 12.03], [6.251, 2.707, 11.646], [0.986, 2.712, 8.523], [5.941, 8.342, 9.023], [6.418, 5.698, 6.423], [5.719, 9.681, 8.094], [3.121, 0.052, 10.917], [4.345, 0.295, 15.783], [4.353, 1.982, 8.101], [0.433, 1.247, 6.04], [5.031, 0.62, 5.992], [8.786, 10.09, 6.429], [10.024, 9.909, 11.896], [5.021, 8.631, 10.312], [3.746, 8.536, 12.468], [1.553, 7.498, 8.933], [9.752, 8.802, 6.166], [9.444, 0.815, 5.577], [1.853, 4.984, 5.6], [2.611, 4.077, 11.297], [0.064, 5.162, 10.19], [5.137, 8.181, 13.233], [0.734, 0.482, 11.934], [2.465, 2.549, 11.914], [7.14, 10.441, 12.094], [5.103, 2.573, 10.501], [0.121, 3.906, 9.17], [8.699, 10.322, 8.044], [7.546, 8.204, 9.249], [6.344, 5.474, 10.693], [7.778, 4.013, 14.509], [0.361, 6.616, 9.544], [1.466, 1.662, 9.664], [2.088, 3.343, 7.534], [1.171, 4.831, 11.338], [8.342, 9.639, 9.476], [4.393, 3.182, 9.187], [7.57, 3.152, 10.799], [6.402, 1.328, 12.452], [5.295, 6.881, 6.565], [3.352, 5.083, 14.76], [7.863, 0.558, 24.778], [7.535, 9.308, 22.965], [4.941, 5.694, 20.647], [7.584, 0.617, 19.459], [5.916, 7.579, 21.039], [10.304, 0.563, 24.727], [5.006, 9.315, 22.768], [6.318, 5.8, 19.144], [2.13, 4.029, 19.189], [1.172, 4.058, 23.253], [2.612, 4.057, 24.78], [5.053, 7.563, 24.727], [9.008, 5.808, 24.353], [0.946, 5.723, 19.15], [7.863, 4.058, 24.782], [2.285, 2.308, 22.966], [10.142, 2.307, 20.629], [7.482, 7.623, 19.247], [1.143, 2.149, 19.235], [7.578, 4.108, 19.114], [6.262, 0.623, 21.085], [2.613, 0.557, 24.78], [0.281, 7.406, 17.623], [5.824, 3.896, 12.671], [0.943, 0.497, 21.145], [7.535, 2.31, 22.966], [3.757, 5.808, 24.354], [3.758, 9.307, 24.353], [6.422, 4.06, 23.255], [2.118, 9.241, 15.006], [10.11, 5.85, 20.701], [10.073, 9.306, 20.685], [2.285, 9.308, 22.965], [0.932, 4.049, 21.072], [5.832, 5.547, 16.029], [8.79, 7.64, 20.84], [3.679, 3.933, 20.531], [0.756, 6.346, 13.904], [8.995, 2.108, 18.741], [3.771, 0.692, 20.857], [0.873, 7.557, 21.053], [4.922, 2.35, 20.523], [1.171, 0.558, 23.254], [9.009, 2.309, 24.355], [10.304, 4.064, 24.724], [10.258, 2.316, 22.769], [0.873, 9.366, 19.138], [7.863, 7.558, 24.779], [1.172, 7.559, 23.252], [9.008, 9.308, 24.354], [2.612, 7.557, 24.778], [10.256, 9.318, 22.768], [10.256, 5.817, 22.768], [4.968, 9.435, 20.683], [10.168, 0.259, 17.164], [6.277, 9.435, 19.137], [2.009, 7.584, 18.941], [2.285, 5.807, 22.965], [2.306, 0.377, 19.496], [6.422, 7.558, 23.254], [3.274, 8.983, 19.832], [6.422, 0.558, 23.253], [3.608, 2.079, 18.672], [7.535, 5.808, 22.967], [10.304, 7.564, 24.724], [3.339, 6.357, 19.814], [3.758, 2.308, 24.355], [5.007, 2.314, 22.771], [5.053, 4.062, 24.726], [5.053, 0.56, 24.726], [5.006, 5.817, 22.77], [8.326, 6.69, 13.872], [4.275, 4.668, 16.102], [10.38, 8.526, 12.652], [8.677, 10.469, 12.615], [6.184, 4.011, 21.084], [9.666, 5.902, 15.778], [9.95, 7.387, 14.087], [8.787, 9.468, 19.023], [8.913, 0.638, 20.934], [8.108, 7.831, 17.335], [1.695, 2.028, 16.408], [3.224, 4.766, 17.607], [3.487, 9.142, 15.951], [9.67, 8.789, 17.254], [0.341, 3.906, 17.646], [3.154, 7.854, 17.218], [8.864, 5.951, 19.088], [7.768, 5.339, 15.407], [2.802, 10.387, 17.553], [4.764, 8.316, 14.83], [10.415, 2.034, 17.045], [8.184, 4.52, 17.255], [6.414, 2.336, 19.079], [9.895, 8.66, 15.426], [9.924, 5.523, 17.472], [4.578, 2.896, 16.069], [3.42, 1.552, 16.846], [9.475, 2.386, 15.73]]}, "structure_after_r2SCAN": {"cell_angstrom": [10.5, 10.5, 30.0], "elements": "O Si O Si O O O Si Si Si Si O O O O O O O Si O O O O O O O O Si Si O O O Si Si Si Si O O O O O Si O Si Si O O Si O O O Si Si Si O O Si O O O O O O O O O O Si Si O O Si O O O Hf Hf O O O O Hf Hf O O Hf O O O Hf Hf O Hf O O O O O O Hf Hf Hf O Hf Hf O O O O O O O O O Hf Hf Hf O O O O Hf Hf O O O Hf O O Hf O Hf Hf O Hf O O O O Hf O O O O O Mo O O O O Mo O O O O O Mo Ti O O O Ti O O Mo O O O Ti O Ti O", "tags": "0001110010001000011100110010001011000011000011100001111111001111101111101221112211222212211111211122221112111111111222212222221111212121221222221111111111111111111111111111", "positions_angstrom": [[5.39, 8.342, 5.852], [2.246, 3.444, 5.936], [2.34, 6.485, 7.92], [3.568, 8.964, 10.941], [9.048, 5.28, 10.666], [6.452, 9.193, 12.64], [1.194, 2.421, 5.218], [0.856, 8.887, 6.434], [7.697, 4.601, 10.094], [4.861, 2.137, 6.55], [2.404, 6.354, 6.29], [0.125, 1.775, 7.543], [9.739, 9.435, 10.346], [1.341, 10.381, 5.996], [5.27, 7.155, 8.167], [6.27, 3.005, 6.562], [5.158, 4.375, 8.41], [3.057, 3.839, 9.754], [2.006, 1.193, 11.111], [5.704, 6.637, 12.819], [3.773, 2.955, 5.643], [7.704, 4.504, 8.446], [10.262, 4.062, 20.846], [3.834, 5.033, 11.876], [3.962, 6.274, 5.922], [1.108, 8.76, 8.031], [2.465, 8.071, 10.157], [6.443, 4.4, 7.415], [5.823, 9.786, 6.465], [7.312, 9.922, 5.876], [7.377, 10.49, 10.422], [1.628, 7.661, 5.696], [5.444, 5.271, 12.016], [6.335, 2.693, 11.63], [0.986, 2.712, 8.523], [5.941, 8.342, 9.023], [6.418, 5.698, 6.423], [5.719, 9.681, 8.094], [3.151, 0.038, 10.934], [5.424, 0.288, 15.873], [4.353, 1.982, 8.101], [0.433, 1.247, 6.04], [5.031, 0.62, 5.992], [8.786, 10.09, 6.429], [10.113, 9.883, 11.874], [5.029, 8.622, 10.312], [3.842, 8.534, 12.494], [1.553, 7.498, 8.933], [9.752, 8.802, 6.166], [9.444, 0.815, 5.577], [1.853, 4.984, 5.6], [2.654, 4.068, 11.312], [0.09, 5.155, 10.199], [5.3, 8.164, 13.122], [0.761, 0.51, 11.892], [2.504, 2.54, 11.915], [7.253, 10.46, 12.051], [5.147, 2.584, 10.521], [0.121, 3.906, 9.17], [8.699, 10.322, 8.044], [7.544, 8.216, 9.271], [6.367, 5.406, 10.649], [8.665, 3.861, 14.75], [0.37, 6.612, 9.554], [1.52, 1.673, 9.648], [2.088, 3.343, 7.534], [1.214, 4.83, 11.335], [8.382, 9.627, 9.471], [4.422, 3.174, 9.196], [7.642, 3.11, 10.758], [6.504, 1.327, 12.453], [5.295, 6.881, 6.565], [4.377, 5.244, 14.988], [9.203, 0.64, 24.962], [8.875, 9.39, 23.149], [6.235, 5.772, 20.83], [8.914, 0.675, 19.637], [7.248, 7.657, 21.226], [11.644, 0.645, 24.911], [6.346, 9.396, 22.953], [7.607, 5.868, 19.344], [3.414, 4.141, 19.383], [2.512, 4.14, 23.438], [3.952, 4.139, 24.964], [6.393, 7.644, 24.911], [10.348, 5.89, 24.538], [2.25, 5.83, 19.33], [9.203, 4.14, 24.966], [3.625, 2.39, 23.15], [11.474, 2.383, 20.814], [8.773, 7.683, 19.465], [2.468, 2.251, 19.412], [8.877, 4.187, 19.35], [7.606, 0.698, 21.269], [3.953, 0.639, 24.964], [1.456, 7.513, 17.769], [5.991, 3.889, 12.688], [2.271, 0.603, 21.339], [8.875, 2.391, 23.151], [5.097, 5.889, 24.539], [5.098, 9.388, 24.538], [7.762, 4.141, 23.439], [2.875, 9.53, 15.459], [11.421, 5.931, 20.874], [11.39, 9.379, 20.865], [3.625, 9.39, 23.149], [2.27, 4.137, 21.258], [6.952, 5.621, 16.168], [10.12, 7.699, 21.038], [5.015, 4.007, 20.662], [1.567, 6.536, 13.75], [10.331, 2.185, 18.944], [5.111, 0.772, 21.069], [2.197, 7.638, 21.247], [6.253, 2.417, 20.69], [2.512, 0.64, 23.438], [10.349, 2.39, 24.539], [11.644, 4.145, 24.908], [11.598, 2.397, 22.954], [2.204, 9.464, 19.366], [9.203, 7.64, 24.963], [2.513, 7.64, 23.436], [10.348, 9.39, 24.538], [3.952, 7.638, 24.962], [11.597, 9.399, 22.952], [11.596, 5.899, 22.952], [6.29, 9.514, 20.867], [11.355, 0.323, 17.304], [7.59, 9.516, 19.33], [3.283, 7.679, 19.137], [3.625, 5.888, 23.149], [3.636, 0.466, 19.713], [7.762, 7.64, 23.438], [4.608, 9.073, 20.0], [7.762, 0.639, 23.437], [4.968, 2.1, 18.833], [8.875, 5.889, 23.152], [11.644, 7.645, 24.909], [4.644, 6.463, 20.014], [5.098, 2.389, 24.54], [6.347, 2.396, 22.955], [6.393, 4.144, 24.911], [6.394, 0.642, 24.91], [6.346, 5.899, 22.954], [9.134, 6.564, 14.103], [5.402, 4.736, 16.22], [10.629, 8.569, 12.673], [8.774, 10.42, 12.612], [7.514, 4.087, 21.266], [10.778, 5.93, 15.874], [10.696, 7.422, 14.142], [10.096, 9.504, 19.21], [10.243, 0.709, 21.112], [9.284, 7.87, 17.535], [2.939, 2.1, 16.607], [4.492, 4.844, 17.798], [4.387, 9.247, 16.11], [10.817, 8.844, 17.329], [1.559, 4.011, 17.821], [4.28, 7.928, 17.381], [10.15, 6.007, 19.273], [8.836, 5.218, 15.594], [4.011, 10.479, 17.767], [5.223, 8.304, 14.752], [11.676, 2.1, 17.234], [9.38, 4.57, 17.455], [7.75, 2.401, 19.27], [10.826, 8.675, 15.484], [11.112, 5.604, 17.568], [5.683, 2.967, 16.107], [4.674, 1.59, 17.007], [10.777, 2.511, 15.907]]}, "run_times": ["melt and quench of 2 cells with the learned potential PET-MAD, 64 runs (172 atoms): 2,129 to 6,232 s each on 4 vCPUs (AMD EPYC, Intel Xeon).", "r²SCAN relaxation, 128 runs (172 atoms): 163 to 1,168 s each on 16 vCPUs (AMD EPYC, Intel Xeon).", "HSE06 single point, 4 runs (172 atoms): 788 to 1,011 s each on 16 vCPUs (AMD EPYC)."]}